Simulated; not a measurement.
{"formula": "Ag2HfF6", "space_group": "P-62m", "property": "point defect", "of": {"defect": "interstitial H"}, "method": {"name": "DD-RSH-CAM supercell at one k-point, with the atoms held where r²SCAN left them after a search in PBEsol, and corrected for its size", "program": "VASP 6.6.1, with our DFT code for the band gap and the permittivities, and pydefect 0.10.1 for the correction", "known_error": "Hydrogen's levels were 0.13 eV from measured ones on average in eight semiconductors, though in wide gaps it came out deep where a shallow state is also seen."}, "notes": ["Charges from +1 to −1 were calculated, in a supercell of 81 atoms whose images lie 10.2 Å apart. There, at one mean-value k-point, away from Γ, VASP relaxed 13 defect structures with PBEsol, and then, with r²SCAN, the best at each charge that the defect held. A relaxation stops, often at its first step in the second functional, once it is predicted to gain under 4 meV more in the first or 8 meV in the second, and that gain is counted. One that runs out of steps may have up to 50 meV left. The size correction (after Kumagai and Oba) uses a static permittivity of 7.4 to 13.4 by axis.", "Only its likeliest places were calculated, so a lower one may have been missed. Only the nearest neighbours are listed, so longer bonds may be left out.", "The remaining notes are on the crystal's structure and ground state.", "r²SCAN puts Cu's and Ag's filled d levels too high, so such a compound's gap is typically 1 to 2 eV too narrow, and can close.", "With spin–orbit coupling a gap in r²SCAN is usually too narrow, so it needn't be nearer the real one than the gap without."], "caution": "Some of these results are doubtful; see the notes after them.", "values": {"host_band_gap_eV": 7.25, "stable_charges": [1, -1], "transition_levels": [{"charges": "+1/-1", "above_valence_band_eV": 5.45, "below_conduction_band_eV": 1.8}]}, "structure": {"cell": {"a": 6.143, "c": 3.411}, "sites": [["Ag", "2c", "1/3", "2/3", 0], ["Hf", "1b", 0, 0, 0.5], ["F", "3f", 0.2279, 0, 0], ["F", "3g", 0.664, 0, 0.5]], "relaxed_in": "r²SCAN", "starting_structure": "a calculated one, made by putting other elements into a structure from the Materials Project or the Crystallography Open Database and relaxing it with the learned potential PET-OMat"}, "ground_state": {"method": "r²SCAN", "program": "our DFT code", "energy_above_hull_meV_per_atom": 15, "magnetic_order": "none"}, "notes_on_the_results": {"notes": ["VASP then ran DD-RSH-CAM on three of the defect's structures and on the perfect cell, with the atoms held. Those are the states that were stable in r²SCAN or might become so, and the hybrid hasn't tested any other charge. The valence-band top is the perfect cell's highest level, moved by r²SCAN's step from its k-point to the true top, and the gap of 7.3 eV is DD-RSH-CAM's by our DFT code. These values leave out spin–orbit coupling, which narrows the ground state's gap by 0.21 eV. DD-RSH-CAM's share of exact exchange falls from 100% at short range to 33% at long range, which is the inverse of the crystal's electronic permittivity, and is half way between at 0.3 Å. Where a band edge is made of d levels whose shell isn't full, DD-RSH-CAM's gap can be far too wide: by 1 to 3 eV in the monoxides from MnO to NiO (Liu et al., 2020, J. Phys.: Condens. Matter 32, 015502). In our tests it is 0.7 eV too wide in TiO₂, whose shell is empty, and in LiCoO₂, whose cobalt has no moment, it is 6.5 eV where HSE06 gives 4.2.", "As the Fermi level rises through the gap, the defect's charge goes from +1 to −1. (+1/−1) lies 5.45 eV above the valence-band top and 1.80 eV below the conduction-band bottom. It takes more than one electron at once (negative U), and there the charge 0 lies 0.86 eV higher.", "Counting from the valence-band top, the study from r²SCAN's energies, in HSE06's gap of 4.6 eV, has (+1/−1) at 3.33 eV. That puts (+1/−1) 1.24 eV below HSE06's conduction-band bottom.", "At a charge of +1, it has 1 F at 1.00 Å. At a charge of −1, it has 2 Ag at 1.72 Å, and one F atom has moved 0.8 Å away from it.", "At a charge of +1, DD-RSH-CAM leaves a force of 0.8 eV/Å, net of any in the perfect cell, on an atom, so that state might gain up to some tenths of an eV by relaxing.", "The remaining notes are on the crystal's structure and ground state.", "The crystal lies 15 meV per atom above another structure of this formula, one built by analogy with a form of K₂HfF₆, in space group C2/c."]}, "run_times": {"this_property": ["Our DFT code, r²SCAN DFPT permittivity and Born charges with their ground state (9 atoms, 112 k-points, further k-points of its own for the field's response): 37 s on 4 vCPUs (AMD EPYC).", "Our DFT code, RPA@r²SCAN dielectric matrix at one q-point with its ground state (9 atoms, 12 k-points, 1,001 empty bands, 150 eV screening cutoff): 25 s on 16 vCPUs (Intel Xeon).", "Our DFT code, DD-RSH-CAM single point (9 atoms, 54 k-points): 18 s on 16 vCPUs (Intel Xeon).", "Our DFT code, DD-RSH-CAM's screened stand-in single point with band energies (9 atoms, 54 k-points, bands at 1 k-point): 34 s on 16 vCPUs (Intel Xeon).", "Our DFT code, r²SCAN single point (9 atoms, 112 k-points): 7 s on 4 vCPUs (Intel Xeon 6975P-C).", "Our DFT code, HSE06 single point with band energies (9 atoms, 54 k-points, bands at 1 k-point): 14 s on 16 vCPUs (AMD EPYC).", "Our DFT code, r²SCAN single point with band energies (9 atoms, 225 k-points, bands at 4 k-points): 7 s on 4 vCPUs (Intel Xeon 6975P-C).", "Our DFT code, r²SCAN DFPT Γ-point phonons, permittivity and Born charges with their ground state (9 atoms, 112 k-points, further k-points of its own for the field's response): 44 s on 4 vCPUs (AMD EPYC).", "pydefect, finite-size charge corrections, 15 runs: 2 to 3 s each on 4 vCPUs, summing to 36 s.", "Its runs, timed or not, include those on the perfect crystal, and the semilocal search for the defect's structures."]}}